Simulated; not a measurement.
{"formula": "Rb3Ca2CdF9", "space_group": "P-3m1", "property": "band gap", "method": {"name": "HSE06, without phonons or spin–orbit coupling, but for the values that name the coupling", "program": "dft"}, "values": {"band_gap_eV": 7.51, "gap_type": "indirect", "valence_top_at": "A", "conduction_bottom_at": "Γ", "least_direct_gap_eV": 7.61, "least_direct_gap_at": "Γ", "band_gap_with_spin_orbit_eV": 7.5}, "structure": {"cell": {"a": 6.274, "c": 7.688}, "sites": [["Rb", "1a", 0, 0, 0], ["Rb", "2d", "1/3", "2/3", 0.3378], ["Ca", "2d", "1/3", "2/3", 0.8337], ["Cd", "1b", 0, 0, 0.5], ["F", "3e", 0.5, 0, 0], ["F", "6i", 0.1666, 0.8334, 0.6659]], "relaxed_in": "r²SCAN", "starting_structure": "a calculated one from the Alexandria database"}, "ground_state": {"method": "r²SCAN", "program": "dft", "energy_above_hull_meV_per_atom": 0, "band_gap_eV": 6.2, "magnetic_order": "none"}, "notes_on_the_results": {"notes": ["The gap with spin–orbit coupling is HSE06's, less the 0.01 eV that the coupling takes from the gap in r²SCAN on this structure."], "on_the_method": {"known_error": "In our tests on 19 halides to which it gave over 6 eV, HSE06 was 2 eV narrower than the measured gap on average."}}, "run_times": {"this_property": ["HSE06 single point with band energies (15 atoms, 18 k-points, bands at 2 k-points): 9 s on 16 vCPUs (AMD EPYC).", "r²SCAN+SOC single point with band energies (15 atoms, 36 k-points, with a search for the band edges over many further k-points): 22 s on 16 vCPUs (Intel Xeon).", "Together these used 8.3 vCPU-minutes.", "Of these, the runs added for a study of the band edges with spin–orbit coupling (methods run: r²SCAN+SOC) used 5.9 vCPU-minutes.", "A calculation may also rest on runs that weren't added for it."]}}